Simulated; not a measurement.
{"formula": "Sb3O4Cl", "space_group": "P2/c", "property": "Seebeck coefficient against doping and temperature", "of": {"carriers": "electrons"}, "method": {"name": "Boltzmann equation at a constant relaxation time, on HSE06's bands with spin–orbit coupling, as our own script fitted them to its levels and r²SCAN's", "program": "The DFT code and BoltzTraP2 26.3.1", "known_error": "In our only tests with gaps over 1 eV in r²SCAN, on three oxides and TiCoSb, whose gaps reach 2.2 eV, it fell short of all 14 measured coefficients, typically by a third. Our checks add no k-points between the lines that a note describes, so a value can occasionally be off by several times what they show, above all where many bands cross near an edge, as in a supercell."}, "notes": ["Each mass is that of one parabolic band with as many electrons and the same conductivity or Seebeck coefficient.", "The values without an axis are for grains of all orientations side by side. In so low a symmetry the axes are the conductivity's principal ones, which are found anew at each doping and temperature.", "While one sign of carrier conducts, the coefficient depends on how the relaxation time changes with energy, and not on its length. The second set of values has scattering in proportion to the density of states, which in doped crystals missed measurements by more, nearly always falling short, and sometimes had the wrong sign.", "Doping only moves the Fermi level in the static crystal's bands, which is crude at 10²¹ per cm³. Phonon drag and polarons are left out, and whether the crystal can be so doped or so heated isn't calculated.", "The remaining notes are on the crystal's structure and ground state.", "The gap in r²SCAN is typically 20 to 30% too narrow, by our tests."], "caution": "Some of these results are doubtful; see the notes after them.", "structure": {"cell": {"a": 9.817, "b": 5.32, "c": 5.643, "beta": 95.22}, "sites": [["Sb", "2e", 0, 0.1796, 0.25], ["Sb", "4g", 0.2931, 0.2939, 0.6995], ["O", "4g", 0.1162, 0.0847, 0.6032], ["O", "4g", 0.2099, 0.4736, 0.9544], ["Cl", "2f", 0.5, 0.2979, 0.25]], "relaxed_in": "r²SCAN", "starting_structure": "a calculated one from the Materials Project"}, "values": {"net_doping_per_cm3": [1e+18, 1e+19, 1e+20, 1e+21], "seebeck_coefficient_microvolt_per_K": {"300 K": [-582, -384, -194, -74], "600 K": [-685, -488, -294, -134], "900 K": [-745, -547, -351, -169]}, "seebeck_coefficient_with_scattering_by_density_of_states_microvolt_per_K": {"300 K": [-522, -326, -139, -30], "600 K": [-617, -419, -226, -78], "900 K": [-679, -481, -285, -115]}, "seebeck_coefficient_by_axis_microvolt_per_K": {"best conducting": {"300 K": [-562, -364, -214, -81], "600 K": [-702, -504, -309, -135], "900 K": [-751, -553, -356, -167]}, "second": {"300 K": [-602, -405, -173, -79], "600 K": [-678, -481, -290, -137], "900 K": [-747, -549, -353, -172]}, "third": {"300 K": [-583, -385, -195, -41], "600 K": [-666, -468, -271, -124], "900 K": [-729, -531, -336, -167]}}, "conductivity_over_relaxation_time_1e18_per_ohm_m_s": {"300 K": [0.023, 0.23, 2.2, 14], "600 K": [0.018, 0.18, 1.7, 14], "900 K": [0.015, 0.15, 1.4, 13]}, "conductivity_over_relaxation_time_by_axis_1e18_per_ohm_m_s": {"best conducting": {"300 K": [0.027, 0.27, 2.5, 21], "600 K": [0.022, 0.22, 2.2, 20], "900 K": [0.02, 0.2, 1.9, 18]}, "second": {"300 K": [0.025, 0.25, 2.4, 14], "600 K": [0.018, 0.18, 1.7, 14], "900 K": [0.015, 0.15, 1.5, 13]}, "third": {"300 K": [0.017, 0.17, 1.6, 7.0], "600 K": [0.012, 0.12, 1.2, 7.7], "900 K": [0.0094, 0.094, 0.91, 7.4]}}, "fermi_level_above_the_conduction_band_bottom_eV": {"300 K": [-0.11, -0.05, 0.02, 0.14], "600 K": [-0.29, -0.17, -0.04, 0.12], "900 K": [-0.49, -0.31, -0.13, 0.09]}, "conductivity_mass_in_electron_masses": {"300 K": [1.2, 1.2, 1.3, 2.0], "600 K": [1.6, 1.6, 1.7, 2.0], "900 K": [1.9, 1.9, 2.0, 2.2]}, "seebeck_mass_in_electron_masses": {"300 K": [2.0, 2.0, 2.0, 2.5], "600 K": [2.2, 2.2, 2.2, 2.6], "900 K": [2.3, 2.3, 2.4, 2.4]}, "highest_power_factor_over_relaxation_time_1e10_W_per_m_K2_s": {"300 K": 8.6, "600 K": 25, "900 K": 36}, "doping_at_that_power_factor_per_cm3": {"300 K": 2e+20, "600 K": 1e+21, "900 K": 1e+21}, "seebeck_coefficient_at_that_power_factor_microvolt_per_K": {"300 K": -160, "600 K": -134, "900 K": -169}, "gap_of_these_bands_eV": 3.88}, "ground_state": {"method": "r²SCAN", "program": "dft", "energy_above_hull_meV_per_atom": 4, "magnetic_order": "none"}, "notes_on_the_results": {"notes": ["The bands are r²SCAN's, corrected by a fit to HSE06's own levels at 38 k-points. Near the edges the fit misses a point that is left out of it by about 7 meV, on average.", "The bands have a gap of 3.88 eV, against a gap of 3.19 eV in r²SCAN with spin–orbit coupling.", "Within 0.3 eV of their bottom, the conduction bands have minima at a point near k = (0.17, 0, −0.15) (2 valleys), at the zone-boundary point k = (0, 0.5, 0) (one valley, 0.13 eV higher), at the zone-boundary point k = (0.5, 0, 0) (one valley, 0.15 eV higher), at a point near k = (0.22, 0, −0.06) (2 valleys, 0.15 eV higher) and further off at other points. Here k is in the reciprocal axes of the conventional cell. Valleys with a barrier of under 15 meV between them count as one. Where two bands cross, the interpolation can make the crossing look like a valley.", "The sums count the calculated bands' states within 1.2 eV of the band edges, with BoltzTraP2's limit on the Fermi function's argument (fd._FD_XMAX) set to 60. For the second set, our script finds the mean squared velocity at each energy in bins of 0.005 meV, on up to eight randomly shifted k-meshes.", "BoltzTraP2 interpolated the bands from 675 k-points that symmetry leaves distinct, and misses further points near the edges by about 1 meV. The crystal's lattice planes lie up to 9.8 Å apart, so each k-point near a band edge was put on a line of 12 across the zone, at right angles to those planes. As a check, the sums were repeated with lines of half as many, and with a Fourier series that is smoother from one line to the next, each time with other random shifts. That changes the given tables of Seebeck coefficients and conductivities by 5% or less, with a coefficient's size taken as at least 86 μV/K and at most 500.", "The highest power factor is sought among the dopings of 10¹⁷ to 10²¹ per cm³ that give the coefficient the carriers' own sign, and leave the Fermi level within 0.5 eV of the gap. At 600 and 900 K it is still rising at one of those limits."]}, "run_times": {"this_property": ["r²SCAN+SOC single point with band energies, 8 runs (16 atoms, 36 k-points): from 10 s (bands at 8 k-points) to 40 s (bands at 76 k-points) on 16 vCPUs (AMD EPYC), summing to 3.1 min.", "Gaussian-process model of a hybrid's correction to the bands, 3 runs: 1 to 2 s each on 4 vCPUs (Intel Xeon), summing to 5 s.", "HSE06+SOC single point with band energies, 3 runs (16 atoms, 18 k-points, light settings): from 48 s (bands at 9 k-points) to 51 s (bands at 12 k-points) on 32 vCPUs (AMD EPYC), summing to 2.5 min.", "r²SCAN+SOC single point with band energies, 5 runs (16 atoms, 36 k-points): from 40 s (bands at 83 k-points) to 3.1 min (bands at 82 k-points) on 16 vCPUs (Intel Xeon), summing to 8.2 min.", "BoltzTraP2, band interpolation and Boltzmann transport, 3 runs (16 atoms, 12 bands): from 16 s (381 irreducible k-points) to 20 s (675 irreducible k-points) on 4 vCPUs (AMD EPYC), summing to 52 s.", "BoltzTraP2, band interpolation and search for valleys (16 atoms, 12 bands, 269 irreducible k-points): 3 s on 4 vCPUs (AMD EPYC).", "Together these used 4.4 vCPU-hours."]}}